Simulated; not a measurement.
{"formula": "NaYO2", "space_group": "C2/c", "property": "spin–orbit splittings at the band edges", "method": {"name": "r²SCAN with spin–orbit coupling", "program": "dft", "known_error": "In our tests on 11 semiconductors with no atom heavier than tellurium, r²SCAN's split-off energies were typically 5% under the measured ones (in Carrier and Wei, arXiv:cond-mat/0403409), while its gaps are usually too narrow, and its spin splittings have had only one test against measurement (Sakano et al., arXiv:1205.3005)."}, "notes": ["The bands, and so the gap, were made self-consistent with spin–orbit coupling, with no atom moved.", "The crystal has an inversion, which with time reversal keeps every level twofold, so no band's spins are split.", "Coordinates of k are in the reciprocal axes of the conventional cell.", "The remaining notes are on the crystal's structure and ground state.", "The gap in r²SCAN is typically 20 to 30% too narrow, by our tests."], "caution": "Some of these results are doubtful; see the notes after them.", "structure": {"cell": {"a": 6.62, "b": 13.194, "c": 5.931, "beta": 122.95}, "sites": [["Na", "4e", 0, 0.0557, 0.25], ["Na", "4e", 0, 0.8196, 0.25], ["Y", "4e", 0, 0.3068, 0.25], ["Y", "4e", 0, 0.5673, 0.25], ["O", "8f", 0.2072, 0.4366, 0.2082], ["O", "8f", 0.2294, 0.3119, 0.7096]], "relaxed_in": "r²SCAN", "starting_structure": "a measured one from the Crystallography Open Database"}, "values": {"r²SCAN_gap_without_the_coupling_eV": 5.07, "r²SCAN_gap_with_the_coupling_eV": 5.06, "valence_top_at": "Γ", "conduction_bottom_at": "zone-boundary point k = (0, 1, 0.5)", "valence_spin_splitting_meV": 0, "valence_spin_splitting_coefficient_α_eV_Å": 0, "conduction_spin_splitting_meV": 0, "conduction_spin_splitting_coefficient_α_eV_Å": 0}, "ground_state": {"method": "r²SCAN", "program": "dft", "energy_above_hull_meV_per_atom": 0, "magnetic_order": "none"}, "notes_on_the_results": {"notes": ["Without the coupling, the valence edge at Γ has three levels within 23 meV. With it, the second pair of levels there lies 19 meV lower than the first, and the third 66 meV lower. The closest fit to one threefold level has a split-off energy of 54 meV. That doesn't count as a value, since without the coupling another level lies only 258 meV beyond them, and may be among those pairs.", "Without the coupling, the conduction edge isn't a threefold level that lies clear of the other bands, so it gets no split-off energy."]}, "run_times": {"this_property": ["r²SCAN+SOC single point with band energies (16 atoms, 45 k-points, with a search for the band edges over many further k-points): 17 s on 16 vCPUs (AMD EPYC)."]}}